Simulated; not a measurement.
{"title": "On LiF(100), one Li atom takes 1 SCH₃ in exchange for the surface's halide", "sort": "ligand exchange", "process": "A model of a step in thermal atomic layer etching. Materials and reagents are varied systematically, so this pair needn't be a known or workable etch.", "surface": "LiF(100). The reacting atom is one of the top Li atoms, chosen for its low coordination. It starts with 5 F as neighbours, of which no F is terminal.", "notation": "Each energy is that of its equation's right side less the left, so it's negative where energy is released. What isn't in square brackets is a gas.", "series": [{"series": "On fluorides and fluorinated surfaces, a metal atom takes 1 SCH₃ in exchange for the surface's halide", "what_changes": "the surface", "here": "LiF(100)"}, {"series": "On LiF(100), one Li atom takes 1 of an anionic ligand in exchange for the surface's halide", "what_changes": "the ligand", "here": "SCH₃"}, {"series": "On fluorides and fluorinated surfaces, a metal atom takes as many SCH₃ as its valence", "what_changes": "the surface", "here": "LiF(100)"}], "method": {"slab": "The slab was cut from the crystal, at r²SCAN+rVV10's lattice, as a stoichiometric and nonpolar one whose ending the learned potential PET-MAD chose. Both its sides were relaxed in r²SCAN+rVV10 before its lowest atoms were held. For this record DFT relaxed all but the 60 held atoms of the slab's 150 (Li₇₅F₇₅), in a periodic cell of 11.58 by 11.58 Å at 118° (1.18 nm²) that is 27.5 Å high.", "dft": "Plane-wave PAW DFT in our DFT code, with a cutoff of 570 eV (around which the plane waves fade out), the Γ point alone, Gaussian smearing of 0.02 eV and a dipole correction. Each gas is one molecule in a box, at the same cutoff. Structures were converged on r²SCAN+rVV10's own forces, to 0.03 eV/Å unless a doubt says otherwise, by our optimiser, in which a learned potential only chooses the next point. Each energy is then a single point with a search for lower electronic states, magnetic ones included. The values in HSE06-D3(BJ), rev-vdW-DF2, RPBE and ωB97M-V are such single points on r²SCAN+rVV10's structures, and not those methods' own minima or saddles. RPBE has no dispersion term, so can put a state that dispersion binds, as it does a large adsorbed molecule, far too high.", "search": "Each changed surface was searched with the potential PET-MAD-S 1.6, learned from r²SCAN without spin, with D3(BJ) added, in 144 to 480 relaxations from random starts, short hot dynamics, ligands placed anew and hops of anions. Only forms in which every ligand is whole and bonded to the reacting atom, and no other metal atom has moved by over 1.6 Å, were counted. Those counts include a deeper search, from new starts and with more moves of anions, for the surface without its Li atom and 1 F. The vacancy was also searched without the limit on moves, which gained 0.1 eV at most. Molecules' shapes and spins were searched with the learned potential OrbMol-v2. DFT relaxed the lowest one or few of each, and its own lowest is given. A lower form may exist.", "crystal": "The bulk crystal is LiF in the space group Fm-3m, relaxed in r²SCAN+rVV10, with a 9×9×9 mesh of k-points."}, "known_errors": ["This sort missed our check against the temperatures at which chlorosilanes and TiCl₄ begin to etch fluoride powders, which tests only an order. Over 17 cases, the energy of an atom's whole removal from one flat face in r²SCAN+rVV10 put 28 of 38 like pairs (74%) in the measured order, where the mark was 75% and chance gives 50%. Those cases rest on seven slabs, and no other ligand or sort of surface was tested.", "A search with twice the effort and another seed led DFT to a form of one of the changed surfaces over 0.1 eV lower in 11 of 46 repeated cases (by up to 1.33 eV). Those repeats were made without any deeper search. On halides, slabs with 1.5 to 2.1 times the atoms changed 12 cases' energies by 0.076 eV on average (2.1% of their mean size), and by at most 0.22. VASP, on the same structures and where it found the same total moments, changed 26 cases' energies by 0.035 eV on average (1.3% of their mean size), and by at most 0.18. A finer k-mesh changed 24 cases' energies by 0.007 eV on average (0.2% of their mean size), and by at most 0.08.", "With two or more ligands on the atom, one search alone can miss a far lower form. ", "Molecules and crystals passed our check of the changes between like cases, against measured or tabulated enthalpies, which include the vibrations that these energies lack. r²SCAN+rVV10's mean errors, with their shares of the enthalpies' mean size, were 0.17 eV (5%) for 19 sublimations of halides, 0.10 eV (9%) for 13 gaseous dimers and adducts, 0.31 eV (33%) for 9 gas reactions that each exchange two to four F for Cl (half of it from InF₃ alone) and 0.33 eV (35%) for 4 reactions that form gaseous acetylacetonates. In the first two groups its values mostly lie above the enthalpies. On r²SCAN+rVV10's structures the four shares were 4, 8, 50 and 52% in HSE06-D3(BJ); 11, 10, 39 and 46% in rev-vdW-DF2; 43, 42, 41 and 53% in RPBE; 4, 5, 35 and 24% in ωB97M-V.", "Energies are electronic ones, extrapolated to no smearing, with no zero-point, thermal or entropy terms and no spin–orbit coupling. They hold for this slab and coverage, and the slab's size wasn't varied for this case.", "These are differences between minima. No barrier was calculated, nor any decomposition of the ligands, and each gas is the one written molecule, though some would condense or form larger ones."], "values": [{"quantity": "energy to take up the last ligand from its acid", "definition": "[the starting surface] + CH₃SH → [the surface with 1 SCH₃ on its Li atom and 1 F fewer] + HF", "eV": {"r²SCAN+rVV10": 1.55, "HSE06-D3(BJ)": 1.22, "rev-vdW-DF2": 1.58, "RPBE": 1.77, "ωB97M-V": 1.51}, "agreement": "The 4 methods with dispersion agree on the sign, and span 0.36 eV, or 23% of r²SCAN+rVV10's value. RPBE, without dispersion, has the same sign as r²SCAN+rVV10."}, {"quantity": "energy for the atom to leave with its ligands", "definition": "[the surface with 1 SCH₃ on its Li atom and 1 F fewer] → [the surface without its Li atom and 1 F] + Li(SCH₃)", "eV": {"r²SCAN+rVV10": 3.42, "HSE06-D3(BJ)": 3.73, "rev-vdW-DF2": 3.07, "RPBE": 2.28, "ωB97M-V": 3.36}, "agreement": "The 4 methods with dispersion agree on the sign, and span 0.66 eV, or 19% of r²SCAN+rVV10's value. RPBE, without dispersion, has the same sign as r²SCAN+rVV10."}, {"quantity": "energy for the atom to leave as its plain halide", "definition": "[the starting surface] → [the surface without its Li atom and 1 F] + LiF", "eV": {"r²SCAN+rVV10": 4.18, "HSE06-D3(BJ)": 4.22, "rev-vdW-DF2": 3.79, "RPBE": 3.25, "ωB97M-V": 4.07}, "agreement": "The 4 methods with dispersion agree on the sign, and span 0.43 eV, or 10% of r²SCAN+rVV10's value. RPBE, without dispersion, has the same sign as r²SCAN+rVV10."}, {"quantity": "energy of the whole removal from this site", "definition": "[the starting surface] + CH₃SH → [the surface without its Li atom and 1 F] + Li(SCH₃) + HF", "eV": {"r²SCAN+rVV10": 4.97, "HSE06-D3(BJ)": 4.95, "rev-vdW-DF2": 4.65, "RPBE": 4.05, "ωB97M-V": 4.87}, "agreement": "The 4 methods with dispersion agree on the sign, and span 0.32 eV, or 6% of r²SCAN+rVV10's value. RPBE, without dispersion, has the same sign as r²SCAN+rVV10."}, {"quantity": "energy of the whole removal from the bulk crystal", "definition": "[one Li atom's share of the bulk crystal] + CH₃SH → Li(SCH₃) + HF", "eV": {"r²SCAN+rVV10": 3.81, "HSE06-D3(BJ)": 3.85, "rev-vdW-DF2": 3.59, "RPBE": 3.14, "ωB97M-V": 3.73}, "agreement": "The 4 methods with dispersion agree on the sign, and span 0.26 eV, or 7% of r²SCAN+rVV10's value. RPBE, without dispersion, has the same sign as r²SCAN+rVV10."}], "states": {"about": "All of these are r²SCAN+rVV10's, unless a key names another method. An atom's number is its place in the cell, and a bonded neighbour is any atom within about 1.3 times the sum of the covalent radii. A slab's gap and edges are those of the whole thin slab at its k-points, surface states and underside included, so they aren't the material's own. Where a molecule has no bound empty level, its LUMO is a state of its box. The dipole is the whole cell's, and is positive where its positive end is on top. Numbers differ from state to state. Positions are those of the reacting atom, its ligands and their bonded neighbours, or of the atoms around a vacancy, with the vacuum along +z.", "each": [{"state": "the starting surface", "formula": "Li₇₅F₇₅", "bonded_neighbours_Å": {"Li52": "F110 1.95, F129 1.99, F124 1.99, F122 1.99, F123 1.99"}, "bonds_that_tie_it_to_the_surface_Å": {"Li52": [1.95, 1.99, 1.99, 1.99, 1.99]}, "bader_charges_e": {"Li52": 0.92}, "gap_eV": {"r²SCAN+rVV10": 7.77, "HSE06-D3(BJ)": 8.75}, "band_edges_from_the_vacuum_eV": {"r²SCAN+rVV10": {"highest_filled": -8.18, "lowest_empty": -0.41}, "HSE06-D3(BJ)": {"highest_filled": -9.27, "lowest_empty": -0.53}}, "dipole_e_Å": -0.02, "positions_Å": "Li52 5.80 5.79 13.93; F110 5.79 5.79 11.98; F122 6.81 7.50 13.99; F123 4.77 4.09 13.99; F124 7.50 4.77 13.99; F129 4.09 6.81 13.99"}, {"state": "the surface with 1 SCH₃ on its Li atom and 1 F fewer", "formula": "Li₇₅CH₃SF₇₄", "bonded_neighbours_Å": {"Li52": "F124 1.88, F110 2.03, F123 2.05, F122 2.06, S150 2.43"}, "bonds_that_tie_it_to_the_surface_Å": {"Li52": [1.88, 2.03, 2.05, 2.06]}, "ligands'_bonds_to_metal_atoms_Å": ["SCH₃: S150–Li52 2.43, S150–Li58 2.46, S150–Li61 2.43, S150–Li62 2.48"], "rise_from_its_starting_place_Å": 0.12, "bader_charges_e": {"Li52": 0.91, "S150": -0.85, "sum over the ligands": -0.86}, "gap_eV": {"r²SCAN+rVV10": 4.62, "HSE06-D3(BJ)": 5.06}, "band_edges_from_the_vacuum_eV": {"r²SCAN+rVV10": {"highest_filled": -5.3, "lowest_empty": -0.68}, "HSE06-D3(BJ)": {"highest_filled": -5.86, "lowest_empty": -0.8}}, "dipole_e_Å": -0.19, "positions_Å": "Li52 5.90 5.72 14.05; Li58 5.21 8.69 14.08; Li61 2.27 7.90 14.05; Li62 3.01 5.00 13.97; F110 5.76 5.80 12.03; F122 6.87 7.53 13.95; F123 4.78 4.00 13.96; F124 7.52 4.76 13.99; S150 4.10 6.83 15.25; C151 3.42 5.72 16.53; H152 3.67 6.10 17.51; H153 2.33 5.66 16.45; H154 3.84 4.72 16.43"}, {"state": "CH₃SH", "formula": "CH₄S", "bonded_neighbours_Å": {"H1": "S2 1.34"}, "bader_charges_e": {"H1": -0.06, "S2": 0.02}}, {"state": "HF", "formula": "HF", "bonded_neighbours_Å": {"H1": "F2 0.92"}, "bader_charges_e": {"H1": 0.72, "F2": -0.72}}, {"state": "the surface without its Li atom and 1 F", "formula": "Li₇₄F₇₄", "other_starts_relaxed_by_dft_lie_higher_by_eV": [0.29, 0.37], "bonded_neighbours_Å": {"F109": "Li59 1.89, Li22 1.92, Li50 1.93, Li53 1.93, Li51 1.97", "F123": "Li46 1.85, Li73 1.90, Li52 1.90, Li51 1.93", "F121": "Li57 1.85, Li74 1.89, Li73 1.93, Li50 1.95", "F122": "Li61 1.85, Li55 1.89, Li52 1.93, Li53 1.96", "Li59": "F92 1.85, F109 1.89, F112 1.97, F111 1.97, F113 2.01", "Li57": "F130 1.83, F121 1.85, F111 1.93, F126 1.95", "Li61": "F129 1.83, F122 1.85, F112 1.93, F127 1.94", "Li60": "F132 1.81, F127 1.90, F126 1.90, F113 1.91"}, "gap_eV": {"r²SCAN+rVV10": 7.39, "HSE06-D3(BJ)": 8.46}, "dipole_e_Å": -0.04, "positions_Å": "Li57 5.30 8.70 13.92; Li59 4.14 6.78 11.80; Li60 2.19 7.95 13.91; Li61 3.00 4.86 13.92; F109 5.76 5.81 11.91; F121 6.83 7.66 14.01; F122 4.63 3.99 14.01; F123 7.63 4.69 14.00"}, {"state": "Li(SCH₃)", "formula": "LiCH₃S", "bonded_neighbours_Å": {"Li1": "S2 2.15"}, "bader_charges_e": {"Li1": 0.91, "S2": -0.86}, "homo_lumo_gap_eV": {"r²SCAN+rVV10": 3.27, "HSE06-D3(BJ)": 3.22}, "positions_Å": "Li1 9.83 7.71 9.03; S2 8.19 6.93 7.88; C3 7.00 8.28 7.55; H4 6.17 7.87 6.97; H5 6.59 8.69 8.47; H6 7.45 9.08 6.98"}, {"state": "LiF", "formula": "LiF", "bonded_neighbours_Å": {"Li1": "F2 1.57"}, "bader_charges_e": {"Li1": 0.93, "F2": -0.93}}]}, "run_times": ["r²SCAN+rVV10 relaxation in our DFT code, with the learned potential PET-MAD choosing the steps, 8 runs (148 to 154 atoms): 31 to 115 s each on 16 vCPUs (AMD EPYC, Intel Xeon).", "r²SCAN+rVV10 single point in our DFT code, with a search for lower electronic states, 8 runs (148 to 154 atoms): 37 to 97 s each on 16 vCPUs (AMD EPYC, Intel Xeon).", "search for low forms with the learned potential PET-MAD and D3(BJ), 5 runs (148 to 154 atoms): 1,491 to 4,570 s each on 16 vCPUs (AMD EPYC).", "search for low forms with the learned potential PET-MAD and D3(BJ) (150 atoms): 2,398 s on 32 vCPUs (AMD EPYC).", "rev-vdW-DF2 single point in our DFT code, with a search for lower electronic states, 4 runs (148 to 154 atoms): 28 to 83 s each on 16 vCPUs (AMD EPYC, AMD EPYC 9755).", "RPBE single point in our DFT code, with a search for lower electronic states, 4 runs (148 to 154 atoms): 17 to 55 s each on 16 vCPUs (AMD EPYC, Intel Xeon).", "HSE06-D3(BJ) single point in our DFT code, with a search for lower electronic states, 3 runs (148 to 150 atoms): 11 to 21 s each on one H200.", "ωB97M-V single point in our DFT code, with a search for lower electronic states, 3 runs (148 to 150 atoms): 18 to 25 s each on one H200.", "HSE06-D3(BJ) single point in our DFT code, with a search for lower electronic states (154 atoms): 14 s on one H100.", "ωB97M-V single point in our DFT code, with a search for lower electronic states (154 atoms): 23 s on one H100.", "search for a molecule's low forms with the learned potential OrbMol-v2, 4 runs (2 to 6 atoms): 11 to 16 s each on 8 vCPUs (AMD EPYC).", "r²SCAN+rVV10 relaxation of a molecule in our DFT code, with the learned potential OrbMol-v2 choosing the steps, 4 runs (2 to 6 atoms): 12 to 45 s each on 16 vCPUs (AMD EPYC, Intel Xeon).", "r²SCAN+rVV10 single point of a molecule in our DFT code, with a search for lower electronic states, 4 runs (2 to 6 atoms): 32 to 93 s each on 8 vCPUs (AMD EPYC, Intel Xeon).", "rev-vdW-DF2 single point of a molecule in our DFT code, with a search for lower electronic states, 4 runs (2 to 6 atoms): 18 to 35 s each on 8 vCPUs (AMD EPYC).", "RPBE single point of a molecule in our DFT code, with a search for lower electronic states, 4 runs (2 to 6 atoms): 9 to 20 s each on 8 vCPUs (AMD EPYC).", "HSE06-D3(BJ) single point of a molecule in our DFT code, with a search for lower electronic states, 4 runs (2 to 6 atoms): 18 to 32 s each on 8 vCPUs (AMD EPYC).", "ωB97M-V single point of a molecule in our DFT code, with a search for lower electronic states, 3 runs (2 to 6 atoms): 49 to 85 s each on 8 vCPUs (AMD EPYC).", "a run of our DFT code that needed more memory (6 atoms): 61 s on 8 vCPUs (AMD EPYC).", "ωB97M-V single point of a molecule in our DFT code, with a search for lower electronic states (6 atoms): 17 s on one H100.", "r²SCAN+rVV10 single point of the bulk crystal in our DFT code, with a search for lower electronic states (2 atoms): 3 s on 16 vCPUs (AMD EPYC).", "rev-vdW-DF2 single point of the bulk crystal in our DFT code, with a search for lower electronic states (2 atoms): 4 s on 16 vCPUs (AMD EPYC).", "RPBE single point of the bulk crystal in our DFT code, with a search for lower electronic states (2 atoms): 3 s on 16 vCPUs (AMD EPYC).", "HSE06-D3(BJ) single point of the bulk crystal in our DFT code, with a search for lower electronic states (2 atoms): 16 s on 16 vCPUs (AMD EPYC).", "ωB97M-V single point of the bulk crystal in our DFT code, with a search for lower electronic states (2 atoms): 17 s on one H200."]}